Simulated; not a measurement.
{"formula": "LiLaNp2O8", "space_group": "Cmmm", "property": "Bader charges", "method": {"name": "r²SCAN+U (U = 1 eV on Np), with Bader's analysis of the density", "program": "our DFT code", "known_error": "In our tests on over 100 crystals, our DFT code's and VASP's mean charges of an element differed by 0.01 e in the median, and by about 0.3 e at most, in perchlorates, where our DFT code's match a calculation with all the electrons."}, "notes": ["Sites are numbered by element in the order of the structure's list, and are given only where an element's atoms differ by 0.05 e or more.", "A Bader charge is not an oxidation state: in a salt it's usually smaller, and in an alloy it also counts how the atoms share the space.", "Our own script averages the atoms' charges, and gives any maximum of the density on a bond between two like atoms of a non-metal or metalloid to those atoms.", "The values leave out spin–orbit coupling.", "The remaining notes are on the crystal's structure and ground state.", "The ground state's moments on neptunium are the spins alone, without the orbital moments that spin–orbit coupling brings. The real moments on neptunium, and their order, may be quite different, or they may vanish.", "With spin–orbit coupling a gap in r²SCAN+U is usually too narrow, so it needn't be nearer the real one than the gap without.", "r²SCAN+U can choose the wrong magnetic order, or give one to a crystal that really has none."], "structure": {"cell": {"a": 6.862, "b": 7.357, "c": 7.002}, "sites": [["Li", "2a", 0, 0, 0], ["La", "2d", 0, 0, 0.5], ["Np", "4l", 0, 0.5, 0.2406], ["O", "4i", 0, 0.3261, 0], ["O", "4j", 0, 0.3252, 0.5], ["O", "8o", 0.2209, 0, 0.2349]], "relaxed_in": "r²SCAN+U (U = 1 eV on Np)", "starting_structure": "a calculated one from the Alexandria database"}, "values": {"mean_charges_e": {"Li": 0.93, "La": 2.23, "Np": 2.83, "O": -1.1}, "charges_of_unlike_sites_e": {"O1": -1.05, "O2": -1.19, "O3": -1.08}, "mean_basin_volumes_Å3": {"Li": 3.7, "La": 18.6, "Np": 14.8, "O": 15.6}}, "ground_state": {"method": "r²SCAN+U", "program": "our DFT code", "energy_above_hull_meV_per_atom": 56, "magnetic_order": "antiferromagnetic"}, "run_times": {"this_property": ["Our DFT code, r²SCAN+U single point with Bader charges (12 atoms, 216 k-points, spin-polarised): 3.5 min on 4 vCPUs (Intel Xeon)."]}}